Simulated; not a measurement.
{"formula": "URe2", "space_group": "Cmcm", "property": "Bader charges", "method": {"name": "r²SCAN, with Bader's analysis of the density", "program": "our DFT code", "known_error": "In our tests on over 100 crystals, our DFT code's and VASP's mean charges of an element differed by 0.01 e in the median, and by about 0.3 e at most, in perchlorates, where our DFT code's match a calculation with all the electrons."}, "notes": ["Sites are numbered by element in the order of the structure's list, and are given only where an element's atoms differ by 0.05 e or more.", "A Bader charge is not an oxidation state: in a salt it's usually smaller, and in an alloy it also counts how the atoms share the space.", "Our own script averages the atoms' charges, and gives any maximum of the density on a bond between two like atoms of a non-metal or metalloid to those atoms.", "Electrons between the atoms, as in an electride, count as an atom's unless the density has a maximum there.", "The values leave out spin–orbit coupling.", "The remaining notes are on the crystal's structure and ground state.", "A partly filled 5f shell has several states in r²SCAN, and a calculation can end in one that is up to 0.1 eV per atom above the lowest, with another gap and another ranking of the magnetic orders. In our tests, r²SCAN's volumes for metals with moments on uranium ran from 4% too small to 7% too large.", "DFT can miss strong correlation in the 5f bands of uranium, so the real states at the Fermi level may be quite different.", "r²SCAN can give a metal moments that are too large, or that the real one lacks, and can choose the wrong order."], "caution": "The crystal's structure or ground state is in some doubt; see the notes after the results.", "values": {"mean_charges_e": {"U": 1.18, "Re": -0.59}, "charges_of_unlike_sites_e": {"Re1": -0.54, "Re2": -0.52, "Re3": -0.65}, "mean_basin_volumes_Å3": {"U": 18.8, "Re": 17.9}}, "structure": {"cell": {"a": 5.885, "b": 8.639, "c": 8.589}, "sites": [["U", "8f", 0, 0.334, 0.0682], ["Re", "4a", 0, 0, 0], ["Re", "4c", 0, 0.8225, 0.25], ["Re", "8g", 0.2527, 0.0807, 0.25]], "relaxed_in": "r²SCAN", "starting_structure": "a measured one from the Crystallography Open Database"}, "ground_state": {"method": "r²SCAN", "program": "our DFT code", "energy_above_hull_meV_per_atom": 0, "magnetic_order": "ferromagnetic"}, "notes_on_the_results": {"notes": ["The remaining notes are on the crystal's structure and ground state.", "The ground state's moments on uranium are the spins alone, without the orbital moments that spin–orbit coupling brings. The real moments on uranium, and their order, may be quite different, and in many such metals they vanish."]}, "run_times": {"this_property": ["Our DFT code, r²SCAN single point with Bader charges (12 atoms, 768 k-points, spin-polarised): 2.6 min on 16 vCPUs (AMD EPYC)."]}}